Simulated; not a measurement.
{"formula": "NaY2US6", "space_group": "R3", "property": "refractive index and optical absorption", "method": {"name": "r²SCAN+rVV10 by independent particles, moved to HSE06's gap, without excitons, local fields, phonons or spin–orbit coupling", "program": "dft", "known_error": "We have no test on magnets, and in our tests on 54 other crystals with direct gaps over 1.2 eV, it missed the refractive index measured below the gap by 3% on average."}, "notes": ["Spin–orbit coupling, which is left out, splits a partly filled f shell, and may change the gap and this spectrum markedly.", "The onsets share the error of HSE06's gap. We have no test on such magnets, and in our tests on four magnetic dioxides of actinides HSE06 missed the measured gap by 0.3 eV on average.", "Coordinates of k are in the reciprocal axes of the conventional cell.", "The remaining notes are on the crystal's structure and ground state.", "A partly filled 5f shell has several states in r²SCAN, and a calculation can end in one that is up to 0.1 eV per atom above the lowest, with another gap and another ranking of the magnetic orders.", "The ground state's moments on uranium are the spins alone, without the orbital moments that spin–orbit coupling brings. The real moments on uranium, and their order, may be quite different, or they may vanish.", "r²SCAN puts the filled 5f levels of uranium too high and the empty ones too low, so the real gap may be much wider than r²SCAN's.", "With spin–orbit coupling a gap in r²SCAN+rVV10 is usually too narrow, so it needn't be nearer the real one than the gap without.", "r²SCAN+rVV10 can choose the wrong magnetic order, or give one to a crystal that really has none."], "caution": "Some of these results are doubtful; see the notes after them.", "values": {"refractive_index_at_long_wavelengths": 2.3, "electronic_permittivity": 5.28, "refractive_index_at_589_nm": 2.42, "refractive_index_at_589_nm_by_polarisation": {"across c": 2.42, "along c": 2.41}, "birefringence_at_long_wavelengths": 0.008, "birefringence_at_589_nm": 0.007, "abbe_number": 14, "onset_of_direct_absorption_at_1_per_μm_eV": 3.07, "onset_above_band_gap_eV": 0.24, "onset_of_direct_absorption_at_10_per_μm_eV": 3.67, "direct_absorption_at_589_nm_per_μm": 0, "efficiency_of_an_ideal_solar_cell_0.5_μm_thick_by_direct_absorption_percent": 3.0}, "structure": {"cell": {"a": 6.87, "c": 18.435}, "sites": [["Na", "3a", 0, 0, 0], ["Y", "3a", 0, 0, 0.2031], ["Y", "3a", 0, 0, 0.7145], ["U", "3a", 0, 0, 0.517], ["S", "9b", 0.008, 0.3602, 0.7773], ["S", "9b", 0.0538, 0.6888, 0.2753]], "relaxed_in": "r²SCAN+rVV10", "starting_structure": "a calculated one from the Alexandria database"}, "ground_state": {"method": "r²SCAN+rVV10", "program": "dft", "energy_above_hull_meV_per_atom": 64, "magnetic_order": "ferromagnetic", "kind_of_order_is_decided_in_this_method": false}, "notes_on_the_results": {"notes": ["Every transition is moved up by 1.46 eV, which makes the least direct gap 2.86 eV, as in HSE06. The band gap in HSE06 is 2.83 eV, and without phonons nothing is absorbed between the two.", "The transition across r²SCAN+rVV10's least direct gap, at a point near k = (0.17, 0.22, 1.44), is forbidden or nearly so: its Kane energy 2|p|²/m is under 0.01 eV. The first transition at that point whose mean Kane energy is 1 eV or more lies 2.81 eV higher.", "Some polarisation reaches 1 per μm at 2.87 eV, and each has done so by 3.05 eV. But they don't all reach it at once until 3.54 eV. By axis, it is first reached at 3.05 eV across c and 2.87 eV along c.", "Up to 10 eV, the mean ε₂, smoothed by 0.1 eV, has peaks of 5.4 at 4.2 eV, 6.7 at 6.0 eV and 5.5 at 8.5 eV.", "Sunlight (AM1.5G) offers 2.9 mA/cm² above the band gap of 2.83 eV, of which a film 500 nm thick on a mirror, with no reflection at its front, absorbs 1.3. With only the radiative loss of a perfect absorber with that gap, a film's efficiency would be 3.0%. That is as uncertain as the absorption near the edge.", "The shift exceeds the gap that it corrects, so the strength of the absorption near the edge is uncertain. Where that absorption is strong, the index is uncertain too, even at long wavelengths. In a magnet one shift for all transitions is crude, and those within an ion's own shell, which colour many such crystals, are missing. With uranium, spin–orbit coupling could lower the edge by anything from almost nothing to about 1.2 eV, and no value from this spectrum is corrected for that. If p, d or f levels of uranium form a band edge, spin–orbit coupling mixes them, which can brighten a weak or forbidden transition, though not one that parity forbids, and can shrink the spread between polarisations. r²SCAN+rVV10 misplaces the f levels of uranium, so the transitions from or to them are unreliable.", "The remaining notes are on the crystal's structure and ground state.", "The magnetic order is undecided, since the lowest states are too close to rank with confidence."]}, "run_times": {"this_property": ["HSE06 single point with band energies, 2 runs (10 atoms, 3×3×3 k-mesh, bands at 4 k-points, spin-polarised): 77 s to 2.6 min each on 16 vCPUs (Intel Xeon).", "PBEsol+U single point, 2 runs (10 atoms, 16 k-points, spin-polarised): 12 to 15 s each on 4 vCPUs (Intel Xeon).", "PBEsol+U search for the lowest filling of the orbitals (10 atoms, 16 k-points, spin-polarised, light settings): 2.2 min on 4 vCPUs (Intel Xeon).", "r²SCAN+rVV10 single point with independent-particle optics, 2 runs (10 atoms, 196 k-points, spin-polarised): 44 s (1 k-point for the optics, 38 empty bands) and 4.5 min (69 empty bands, k·p interpolation between the k-points) on 16 vCPUs (Intel Xeon).", "Together these used 2.6 vCPU-hours."]}}